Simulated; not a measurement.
{"formula": "BiSbTe3", "space_group": "P2/m", "property": "a dopant's or impurity's charge states, levels and formation energy", "of": {"defect": "Ba on Sb's site"}, "series": ["Guests on Sb's site in BiSbTe3 (P2/m)", "Ba on Sb's site in different crystals"], "results": {"r²SCAN+rVV10": {"method": {"name": "r²SCAN+rVV10 supercell at one k-point, searched from several starting structures in PBEsol, corrected for its size, and set against HSE06's band edges, with the energies of the states that are stable or nearly so from a larger supercell of 100 atoms at four k-points", "program": "VASP 6.6.1 for the supercells and the alignment of the band edges, and our DFT code for the host's permittivities, gap in HSE06 and competing phases, with our own scripts for the search, the relaxations and the size correction", "known_error": "As it's run here, 23 levels of single acceptors were 0.20 eV from measured ones on average, or 48% of their mean depth, and mostly too deep. It gave no value for 1 more, which may be the harder ones. For impurities of all sorts it missed our pass mark in Ge, since it lacked over a fifth of the levels and it often mistook the change from one guest to another: 29 levels were 24% of the gap off on average, and mostly too high. The tests of the method as it's run here weren't blind: the calculation, and our rules for which values count, were refined after results on those cases had been seen, though nothing was fitted to them. With earlier builds and no larger supercell, a blind test missed our pass mark on 15 acceptors, whose depths were 0.20 eV from measured ones on average (75% of the mean depth), and mostly too large. Formation energies were checked only for 8 interstitial 3d metals in Si, and were 0.43 eV (16%) from measured ones on average, and mostly too low.", "formation_energies": "They are VASP's, all lowered by 0.03 eV, which is our DFT code's difference from it on single points at a charge of −1, each with its own elements. That is because VASP's PAW files here are lighter."}, "values": {"host_band_gap_in_HSE06_eV": 0.6, "stable_charges": [0, -1], "transition_levels": [{"charges": "0/-1", "rests_on": "a hydrogen-like model with r²SCAN's band mass", "above_valence_band_eV": 0.0, "below_conduction_band_eV": 0.6, "kind": "shallow acceptor"}], "formation_energy_with_fermi_level_at_valence_band_top_eV": {"0": 1.14, "-1": 1.14}, "formation_energy_with_fermi_level_in_mid_gap_eV": 0.84, "growth_for_these_energies": {"favours_the_defect": "most", "chemical_potentials_from_elements_at_0_K_eV": {"Ba": -4.34, "Sb": -0.33}, "in_equilibrium_with": ["solid Sb₂Te₃ from the Materials Project", "solid Bi₂Te₃ from the Materials Project", "solid BaBiTe₃ from OQMD"]}}, "bader_charges": {"method": "Bader's partition of r²SCAN+rVV10's density in our DFT code, on VASP's structures and spins, in units of e. They are usually much smaller than formal charges.", "by_the_cell's_charge": {"−1": {"guest": 1.33, "atom_that_it_replaces": 0.6, "nearest_neighbours": [{"element": "Te", "count": 6, "mean_charge": -0.65, "in_the_perfect_crystal": -0.48}]}}}, "second_code": {"method": "Our DFT code repeated the stable states in r²SCAN+rVV10 as single points on VASP's structures and spins, with its own PAW files and its own energies of the elements. It then searched each for a lower electronic state, with the spin free and the atoms held. The structures, the band edges, any change in a larger supercell and any hydrogen-like estimate are taken from the first calculation, so those aren't checked.", "formation_energy_from_the_elements_in_mid_gap": {"VASP_eV": -3.14, "dft_eV": -3.17, "difference_as_percent": -0.9}, "search_by_charge": {"−1": "It found no state more than 0.05 eV lower."}}}, "HSE06": {"method": {"name": "HSE06 supercell at one k-point, with the atoms relaxed from where r²SCAN+rVV10 left them after a search in PBEsol, and corrected for its size, with r²SCAN+rVV10's changes of energy in a larger supercell of 100 atoms at four k-points", "program": "Our DFT code, after the semilocal runs in VASP 6.6.1, with our own scripts for the search, the relaxations and the size correction", "known_error": "As it's run here, 22 levels of single acceptors were 0.12 eV from measured ones on average, or 29% of their mean depth. It gave no value for 2 more, which may be the harder ones. For impurities of all sorts it missed our pass mark in Ge, since it lacked over a fifth of the levels and it often mistook the change from one guest to another: 30 levels were 24% of the gap off on average, and mostly too high. The tests of the method as it's run here weren't blind: the calculation, and our rules for which values count, were refined after results on those cases had been seen, though nothing was fitted to them."}, "values": {"host_band_gap_eV": 0.63, "stable_charges": [0, -1], "transition_levels": [{"charges": "0/-1", "rests_on": "a hydrogen-like model with r²SCAN's band mass", "above_valence_band_eV": 0.0, "below_conduction_band_eV": 0.63, "kind": "shallow acceptor"}]}}, "DD-RSH-CAM": {"method": {"name": "DD-RSH-CAM supercell at one k-point, with the atoms relaxed from where r²SCAN+rVV10 left them after a search in PBEsol, and corrected for its size, with r²SCAN+rVV10's changes of energy in a larger supercell of 100 atoms at four k-points", "program": "Our DFT code, after the semilocal runs in VASP 6.6.1, with our own scripts for the search, the relaxations and the size correction", "known_error": "As it's run here, 20 levels of single acceptors were 0.53 eV from measured ones on average, or 122% of their mean depth, and mostly too deep. We count that as a miss. It gave no value for 4 more, which may be the harder ones. For impurities of all sorts it missed our pass mark in Ge, since it lacked over a fifth of the levels and it often mistook the change from one guest to another: 30 levels were 23% of the gap off on average, and mostly too high. The tests of the method as it's run here weren't blind: the calculation, and our rules for which values count, were refined after results on those cases had been seen, though nothing was fitted to them."}, "values": {"host_band_gap_eV": 0.47, "stable_charges": [0, -1], "transition_levels": [{"charges": "0/-1", "rests_on": "a hydrogen-like model with r²SCAN's band mass", "above_valence_band_eV": 0.0, "below_conduction_band_eV": 0.47, "kind": "shallow acceptor"}]}}}, "agreement": "The functionals r²SCAN+rVV10, HSE06 and DD-RSH-CAM agree that this defect can turn negative (an acceptor level), and that it is stable at a charge of 0 and −1. A level counts here however deep it is, and needn't dope the crystal. The one level that can be compared is (0/−1): r²SCAN+rVV10, HSE06 and DD-RSH-CAM make it shallow by the same hydrogen-like model, and differ by under 1% of the gap. These results aren't independent: the hybrids start from r²SCAN+rVV10's structures and spins, or from each other's, and try no other charge, and r²SCAN+rVV10 takes HSE06's band edges.", "formation_energy_from_the_elements_in_mid_gap": {"about": "The guest comes from its element at 0 K, and any atom that it replaces returns to its own, so no compound limits their chemical potentials. The Fermi level is in the middle of HSE06's gap, and each method has its own lowest charge there. The elements have r²SCAN's structures and magnetic orders in each method, but for weak moments and moves worth under 0.05 eV, and any change that r²SCAN found in a larger supercell is added in each. Unless it's noted otherwise, the r²SCAN and rev-vdW-DF2 values are VASP's, shifted by our DFT code's difference from it on single points in r²SCAN. The HSE06 value comes from the same code and supercells as its levels, with no dispersion forces. The rev-vdW-DF2 value comes from single points in VASP on r²SCAN's structures and spins, at each charge within 0.5 eV of the lowest in r²SCAN. HSE06's and rev-vdW-DF2's formation energies haven't been checked against measurements.", "r²SCAN+rVV10": {"program": "VASP, shifted towards our DFT code", "charge": -1, "energy_eV": -3.17}, "HSE06": {"program": "our DFT code", "charge": -1, "energy_eV": -3.1, "by_charge_with_fermi_level_at_valence_band_top_eV": {"−1": -2.78}}, "rev-vdW-DF2": {"program": "VASP, shifted towards our DFT code", "charge": -1, "energy_eV": -2.7}, "agreement": {"on_the_sign": "they agree", "spread_eV": 0.47, "spread_as_percent_of_the_mean_size": 16}}, "explaining_quantities": {"about": "These are for the first supercell, and the charges that came out stable, except those whose energy is only an estimate. Each functional relaxes from the last one's structure, and stops once it's predicted to gain under 8 meV more (16 in r²SCAN, after its first step), so distances may be a few hundredths of an Å off its own minimum, or still the last one's. One k-point can split bonds that should be equal, by as much as 6% for a soft centre in a narrow gap, and so a splitting of that size doesn't show a real distortion. A guest's move off its site may be false too. Orbitals are Kohn–Sham ones at the supercell's one k-point, which misses the band edges, and count from that functional's own valence-band top with no correction for the cell's charge, so they aren't transition levels. The nearest atoms needn't all be bonded.", "host_band_edges_on_r²SCAN+rVV10's_structure_with_the_mean_potentials_aligned": {"r²SCAN+rVV10": {"valence_band_top_eV": 0.0, "conduction_band_bottom_eV": 0.44}, "HSE06": {"valence_band_top_eV": -0.16, "conduction_band_bottom_eV": 0.44}}, "host_static_permittivity_in_r²SCAN_principal_values": [27.1, 157.0, 159.9], "r²SCAN+rVV10": {"moments_and_shares": "within VASP's atomic spheres", "nearest_atoms_of_the_replaced_atom_Å": {"Te": [2.98, 3.01, 3.02, 3.19, 3.2, 3.22]}, "by_charge": {"-1": {"nearest_atoms_Å": {"Te": [3.33, 3.33, 3.34, 3.36, 3.38, 3.39]}, "guest_off_its_site_Å": 0.08, "largest_move_of_a_host_atom_Å": 0.41, "the_cell's_moment_μB": 0, "highest_filled_orbital": {"eV": -0.21, "percent_on_the_guest": 0}, "lowest_empty_orbital": {"eV": 0.71, "percent_on_the_guest": 0}}}}, "HSE06": {"moments_and_shares": "Hirshfeld's and Voronoi's, in our DFT code", "nearest_atoms_of_the_replaced_atom_Å": {"Te": [2.96, 2.99, 3.0, 3.18, 3.2, 3.21]}, "by_charge": {"-1": {"nearest_atoms_Å": {"Te": [3.33, 3.34, 3.37, 3.38, 3.39, 3.4]}, "guest_off_its_site_Å": 0.11, "largest_move_of_a_host_atom_Å": 0.44, "the_cell's_moment_μB": 0, "highest_filled_orbital": {"eV": -0.19, "percent_on_the_guest": 1}, "lowest_empty_orbital": {"eV": 0.99, "percent_on_the_guest": 0}}}}, "DD-RSH-CAM": {"moments_and_shares": "Hirshfeld's and Voronoi's, in our DFT code", "nearest_atoms_of_the_replaced_atom_Å": {"Te": [2.97, 3.0, 3.01, 3.19, 3.2, 3.22]}, "by_charge": {"-1": {"nearest_atoms_Å": {"Te": [3.33, 3.34, 3.37, 3.38, 3.4, 3.41]}, "guest_off_its_site_Å": 0.1, "largest_move_of_a_host_atom_Å": 0.43, "the_cell's_moment_μB": 0, "highest_filled_orbital": {"eV": -0.21, "percent_on_the_guest": 1}, "lowest_empty_orbital": {"eV": 0.81, "percent_on_the_guest": 0}}}}}, "structure": {"host": {"relaxed_in": "r²SCAN+rVV10", "relaxed_by": "our DFT code", "cell": {"a": 7.526, "b": 4.339, "c": 10.692, "beta": 103.61}, "sites": [["Bi", "2m", 0.3967, 0, 0.1951], ["Sb", "2n", 0.1013, 0.5, 0.8084], ["Te", "1a", 0, 0, 0], ["Te", "1e", 0.5, 0.5, 0], ["Te", "2m", 0.2064, 0, 0.646], ["Te", "2n", 0.2771, 0.5, 0.3604]], "starting_structure": "an ordered model of a disordered alloy, made by putting other elements into a structure from the Materials Project or the Crystallography Open Database and relaxing it with the learned potential PET-OMat"}, "defect_in_r²SCAN+rVV10": {"supercell_vectors_Å": [[-7.526, 8.678, 0.004], [5.016, 4.339, 10.388], [2.51, 8.678, -10.393]], "the_16_nearest_atoms_from_the_guest_by_charge_Å": {"-1": [["Te", 1.3, -2.48, -1.8], ["Te", 1.31, 2.52, -1.73], ["Te", -2.8, -0.03, -1.83], ["Te", -1.3, 2.26, 2.12], ["Te", -1.34, -2.25, 2.13], ["Te", 2.65, 0.04, 2.12], ["Bi", -3.79, 2.13, 0.0], ["Sb", 0.01, -4.36, 0.02], ["Bi", 3.76, 2.22, 0.01], ["Bi", 3.76, -2.24, -0.02], ["Bi", -3.8, -2.17, 0.01], ["Sb", 0.04, 4.39, 0.08], ["Sb", -2.49, 0.01, 4.04], ["Bi", 1.26, -2.13, 4.07], ["Bi", 1.24, 2.2, 4.09], ["Te", 2.45, 0.02, -4.53]]}}}, "notes": {"on all the methods": ["Charges from +1 to −1 were calculated, in a supercell of 50 atoms whose images lie 11.5 Å apart. There, at one mean-value k-point, away from Γ, VASP relaxed 25 defect structures with PBEsol, and then, with r²SCAN+rVV10, the best at each charge that the defect held. A relaxation stops, often at its first step in the second functional, once it is predicted to gain under 4 meV more in the first or 8 meV in the second (16 after its first step), and that gain is counted. One that runs out of steps may have up to 50 meV left. The size correction (after Kumagai and Oba) uses a static permittivity of 27 to 160 by axis. Across a direct gap of only 0.47 eV that permittivity may be too large, and so the correction too small. It may also be unconverged. Of the structures in PBEsol, 4 began from random distortions, at a charge of −1. Where PBEsol left other forms near the best there, the lowest few were relaxed in r²SCAN+rVV10 too. That stage found no clearly lower state that is counted.", "Only the nearest neighbours are listed, so longer bonds may be left out.", "Every value leaves out spin–orbit coupling, which in r²SCAN+rVV10 narrows the host's gap by 0.35 eV (78%).", "The host was relaxed with its symmetry kept. On a coarser k-mesh that both codes took, VASP's gap with the supercell's PAW files differs from our DFT code's in HSE06 by −0.069 eV (−11.4%), and in DD-RSH-CAM by −0.055 eV (−11.9%). The conduction-band bottom is set by our DFT code's gap, so depths below it from VASP's cells would change by as much against VASP's own.", "DD-RSH-CAM's share of exact exchange comes from the electronic permittivity in r²SCAN, and wasn't made self-consistent. Fitted to the screening in the random-phase approximation on r²SCAN's bands, its inverse range is 1.17 Å⁻¹.", "Spin–orbit coupling closes the host's gap in r²SCAN, or nearly does, and may invert its bands, so that gap's change may understate how far the edges move.", "The search can still miss a lower structure. In 91 settled defects of a random sample, twelve further random starting structures at each charge that they held lowered the least energy at some Fermi level by over 0.1 eV in 11, in r²SCAN's first supercell. The median of those falls was 0.4 eV (17% of the gap), and the largest 1.9 eV. Counting unstable charges too, 27 of 424 states fell by over 0.1 eV. This record's values include no such further random structures.", "To scale any error here, 0.1 eV is 17% of this crystal's gap in HSE06. The tests and other runs of ours that the methods' notes cite mostly used earlier builds of the programs."], "on r²SCAN+rVV10": ["Aligned by the mean electrostatic potential, HSE06's valence-band top lies 0.16 eV below r²SCAN+rVV10's, and its conduction-band bottom 0.01 eV above r²SCAN+rVV10's, whose gap is 0.44 eV with the supercell's settings. Unless it is said below, a deep level stays put while those edges move, so its depth changes by that edge's shift.", "With r²SCAN+rVV10, VASP also relaxed the states that are stable or nearly so in a larger supercell, of 100 atoms whose images lie 15.1 Å apart, and corrected them likewise. That changed their energies by +0.10 eV at −1. In that cell they and the perfect crystal were last relaxed with four k-points in place of one, which by itself changed their energies by up to 0.03 eV. The results include those changes, while the structures are the first cell's. Any other charge takes the change of the nearest one that was repeated. Counting from the valence-band top, the first cell alone gave (0/−1) shallow, under 0.01 eV from the valence-band top by a hydrogen-like model. A still larger cell might move the formation energy by up to as much again, either way.", "The level (0/−1) is shallow: no deeper state of its hole was found by a search that began in PBEsol, and a hydrogen-like model with a calculated band mass of 0.17 free-electron masses binds it by under 0.01 eV.", "At a charge of −1, it has 6 Te at 3.33 to 3.39 Å, where Sb had 6 Te at 2.99 to 3.21 Å.", "These energies put the crystal 2 meV per atom above its competing phases of other formulas, which is within the functional's error, so it is taken as level with them, which narrows the chemical potentials' range or fixes them.", "With the Fermi level at the valence-band top, the formation energy is 2.46 eV at a charge of +1. By these runs that charge is never stable, and in a larger cell the defect may not keep it.", "The chemical potentials rest on energies at 0 K in r²SCAN+rVV10, by our DFT code, of the elements, the host and any competing phases, each relaxed within its symmetry and searched for lower magnetic states in small cells. Those phases were picked from lists of known and predicted crystals by earlier calculations and learned potentials' estimates, so one may have been missed. Unmeasured cells that seem to be only the host with a little of the guest weren't counted.", "The formation energy depends only on the difference between the two chemical potentials, and other pairs may give the same.", "The potentials depend on a compound of which our lists have no measured structure. If it isn't really so stable, the defect would usually cost less."], "on HSE06": ["Our DFT code then relaxed the perfect cell and three of the defect's structures in HSE06, on the same lattice but without dispersion forces. The perfect cell's atoms moved by up to 0.05 Å, which gained 0.05 eV, and the defect's structures were given the same moves beforehand. The valence-band top and the gap of 0.63 eV are HSE06's by our DFT code for the crystal's own cell, whose atoms were relaxed likewise, but on a k-mesh and with its symmetry kept. That widened the gap by 0.03 eV.", "At each structure's end our DFT code searched for a lower electronic state, with the net spin free. The atoms were held in that search, so it can miss a state that is lower only once they have moved. For the states that count it found none more than 0.03 eV lower.", "With r²SCAN+rVV10, VASP also relaxed the states that are stable or nearly so in a larger supercell, of 100 atoms whose images lie 15.1 Å apart, and corrected them likewise. That changed their energies by +0.10 eV at −1. In that cell they and the perfect crystal were last relaxed with four k-points in place of one, which by itself changed their energies by up to 0.03 eV. HSE06 wasn't run in that cell, and its energies at those charges are given the same changes. Any other charge takes the change of the nearest one that was repeated.", "As the Fermi level rises through the gap, the defect's charge goes from 0 to −1. (0/−1) is shallow: no deeper state of its hole was found, and a hydrogen-like model with a calculated band mass of 0.17 free-electron masses binds it by under 0.01 eV. No positive state was found to be stable in the gap.", "Counting from the valence-band top, the study from r²SCAN+rVV10's energies, in HSE06's gap of 0.60 eV on r²SCAN's structure, has (0/−1) shallow, under 0.01 eV from the valence-band top by a hydrogen-like model.", "At a charge of −1, it has 6 Te at 3.33 to 3.40 Å, where Sb had 6 Te at 2.96 to 3.20 Å.", "In HSE06 some of the charge is in a band at a charge of 0, so that state is left out.", "The defect's own relaxation in HSE06 gained 0.06 eV at +1 and 0.03 eV at −1.", "These further numbers aren't settled. A state at a charge of 0 isn't counted, since some of the charge is in a band. If it is counted, then by HSE06's own states, at +1, 0 and −1, (0/−1) lies 0.09 eV inside the valence band. The energy of so spread a hole depends on the cell. At its one k-point, the perfect crystal's highest filled level lies 0.21 eV below the valence-band top, and the hole gains up to 0.08 eV by exchange with itself.", "A shallow level's depth isn't the hybrid's own, since the model takes the mass and permittivity that the study in r²SCAN used."], "on DD-RSH-CAM": ["Our DFT code then relaxed the perfect cell and three of the defect's structures in DD-RSH-CAM, on the same lattice but without dispersion forces. The perfect cell's atoms moved by up to 0.02 Å, which gained 0.00 eV, and the defect's structures were given the same moves beforehand. The valence-band top and the gap of 0.47 eV are DD-RSH-CAM's by our DFT code for the crystal's own cell, whose atoms were relaxed likewise, but on a k-mesh and with its symmetry kept. That widened the gap by 0.01 eV. DD-RSH-CAM's share of exact exchange falls from 100% at short range to 3% at long range, which is the inverse of the crystal's electronic permittivity, and is half way between at 0.4 Å.", "At each structure's end our DFT code searched for a lower electronic state, with the net spin free. The atoms were held in that search, so it can miss a state that is lower only once they have moved. For the states that count it found none more than 0.03 eV lower.", "With r²SCAN+rVV10, VASP also relaxed the states that are stable or nearly so in a larger supercell, of 100 atoms whose images lie 15.1 Å apart, and corrected them likewise. That changed their energies by +0.10 eV at −1. In that cell they and the perfect crystal were last relaxed with four k-points in place of one, which by itself changed their energies by up to 0.03 eV. DD-RSH-CAM wasn't run in that cell, and its energies at those charges are given the same changes. Any other charge takes the change of the nearest one that was repeated.", "As the Fermi level rises through the gap, the defect's charge goes from 0 to −1. (0/−1) is shallow: no deeper state of its hole was found, and a hydrogen-like model with a calculated band mass of 0.17 free-electron masses binds it by under 0.01 eV. No positive state was found to be stable in the gap.", "Counting from the valence-band top, the study from r²SCAN+rVV10's energies, in HSE06's gap of 0.6 eV, has (0/−1) shallow, under 0.01 eV from the valence-band top by a hydrogen-like model.", "At a charge of −1, it has 6 Te at 3.33 to 3.41 Å, where Sb had 6 Te at 2.98 to 3.21 Å.", "In DD-RSH-CAM some of the charge is in a band at a charge of 0, so that state is left out.", "The defect's own relaxation in DD-RSH-CAM gained 0.03 eV at +1 and 0.02 eV at −1.", "These further numbers aren't settled. A state at a charge of 0 isn't counted, since some of the charge is in a band. If it is counted, then by DD-RSH-CAM's own states, at +1, 0 and −1, (0/−1) lies 0.13 eV inside the valence band. The energy of so spread a hole depends on the cell. At its one k-point, the perfect crystal's highest filled level lies 0.23 eV below the valence-band top, and the hole gains up to 0.06 eV by exchange with itself.", "A shallow level's depth isn't the hybrid's own, since the model takes the mass and permittivity that the study in r²SCAN used."]}, "run_times": ["HSE06 single point, with a search for lower states, in our DFT code (50 atoms): 13 s on one H100.", "HSE06 relaxation, with a search for lower states, in our DFT code, 4 runs (50 atoms): 161 to 483 s each on 8 vCPUs (AMD EPYC, Intel Xeon).", "HSE06 band edges of the host in our DFT code (10 atoms): 12 s on 16 vCPUs (AMD EPYC).", "HSE06 relaxation of the host's own cell in our DFT code (10 atoms): 47 s on 8 vCPUs (AMD EPYC).", "HSE06 band edges of the host in our DFT code (10 atoms): 24 s on 8 vCPUs (AMD EPYC).", "DD-RSH-CAM single point, with a search for lower states, in our DFT code (50 atoms): 219 s on 8 vCPUs (AMD EPYC).", "DD-RSH-CAM relaxation, with a search for lower states, in our DFT code, 4 runs (50 atoms): 155 to 450 s each on 8 vCPUs (AMD EPYC, Intel Xeon).", "DD-RSH-CAM band edges of the host in our DFT code (10 atoms): 14 s on 16 vCPUs (AMD EPYC).", "DD-RSH-CAM relaxation of the host's own cell in our DFT code (10 atoms): 58 s on 8 vCPUs (AMD EPYC).", "DD-RSH-CAM band edges of the host in our DFT code (10 atoms): 74 s on 8 vCPUs (Intel Xeon).", "HSE06 single point of a reference in our DFT code, 2 runs (1 to 2 atoms): 9 to 18 s each on 8 vCPUs (AMD EPYC).", "r²SCAN+rVV10 single point, with a search for lower states, in our DFT code, 2 runs (50 atoms): 53 to 138 s each on 8 vCPUs (AMD EPYC, Intel Xeon).", "r²SCAN+rVV10 single point of a reference in our DFT code, 2 runs (1 to 2 atoms): 3 to 6 s each on 8 vCPUs (AMD EPYC, Intel Xeon)."]}